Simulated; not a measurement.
{"formula": "La3Nb2N6", "space_group": "I4/mmm", "property": "optical response and colour of a metal", "method": {"name": "r²SCAN", "program": "dft", "known_error": "In our tests on 21 metals, its reflectance near 633 nm missed the measured one by 4 percentage points in the median, but by 19 to 28 in copper, TiN and AuAl₂, and in an earlier test by 38 in VN."}, "notes": ["The spectrum is that of independent particles, without local fields or spin–orbit coupling. The free electrons' damping isn't calculated, but taken as 0.1 eV. The transitions between bands are smeared by 0.1 eV, and their lifetimes, which would smooth peaks and dips, are left out.", "A reflectance is a flat surface's at normal incidence, and the colour is that of its mirror reflection in daylight. They and ε are means over polarisations. The film is free-standing and has that mean ε, and the sunlight is AM1.5G. The sphere is far smaller than the wavelength, and a value for a range is a mean over photon energy.", "r²SCAN misplaces the f levels of La, so the transitions from or to them are unreliable.", "The lowest plasmon is taken as the first energy at which ε₁ rises through zero with an ε₂ under 2, or under 5 if that zero is sharp. The strongest peak of energy loss can lie far higher. Over 8 eV ε₁ often grazes zero, so the plasmon can be many eV wide, and another zero could have counted. Its energy hasn't been tested against measurement."], "structure": {"cell": {"a": 4.077, "c": 20.147}, "sites": [["La", "2a", 0, 0, 0], ["La", "4e", 0, 0, 0.1798], ["Nb", "4e", 0, 0, 0.3982], ["N", "4e", 0, 0, 0.3019], ["N", "8g", 0, 0.5, 0.0853]], "relaxed_in": "r²SCAN", "starting_structure": "a measured one from the Crystallography Open Database"}, "values": {"unscreened_plasma_energy_of_free_electrons_eV": 2.82, "least_unscreened_plasma_energy_over_polarisations_eV": 0.46, "polarisation_of_plasmon_and_onset": "across c", "lowest_plasmon_eV": 12.88, "interband_onset_eV": null, "reflectance_percent": {"450 nm": 31, "550 nm": 31, "633 nm": 25, "650 nm": 24}, "permittivity_at_633_nm": {"ε1": 8.7, "ε2": 1.5}, "interband_ε2": {"0.5 eV": 0.81, "0.75 eV": 0.6, "1 eV": 2.6, "1.25 eV": 3.3, "1.5 eV": 2.1, "2 eV": 1.3, "3 eV": 6.1, "5 eV": 8.7}, "colour_CIELAB": {"L*": 62, "a*": -6, "b*": -1, "C*": 7}, "sunlight_absorbed_by_an_opaque_piece_percent": 68, "daylight_through_a_10_nm_film_percent": 60, "width_of_hyperbolic_range_eV": 0.69, "absorption_of_a_small_sphere_in_water_um2_per_um3": {"400 to 700 nm": 5.1, "700 to 1350 nm": 8.8}, "mean_interband_ε2_from_800_to_2500_nm": 2.0}, "ground_state": {"method": "r²SCAN", "program": "dft", "energy_above_hull_meV_per_atom": 0, "magnetic_order": "none"}, "notes_on_the_results": {"notes": ["The free electrons' plasma energy is 2.82 eV (3.4 across c and 0.5 along c). The plasmon is given for light polarised across c, where the crystal conducts best. That polarisation's ε₁ first rises through zero at 1.14 eV, but with an ε₂ of 2.4 that is too damped to count as a plasmon. With such a loss a zero counts only if its width is under a fifth of its energy, and this one's is 0.35 eV. The lowest zero that is sharp, or has little loss, is the plasmon at 12.88 eV.", "Up to 8 eV, the mean ε₂ of the transitions between bands has local peaks of 3.4 at 1.2 eV and 11 at 3.7 eV. For light polarised across c, the ε₂ of the transitions between bands is already over 1 at 0.3 eV, the lowest energy that is looked at, so no onset is given. But it falls under 1 higher up. Counting only energies below 5 eV, it stays there longest from 1.36 eV, and that stretch ends at 2.01 eV. A clear window, in which it stays under 1 just above the plasmon, is looked for only where the plasmon lies under 5 eV.", "Between 0.5 and 5 eV, a small sphere of it in water absorbs with its most prominent peak at 0.96 eV, where its cross-section for each volume is 28 μm² per μm³ and ε is −3.4 + 2.5i for the polarisation that absorbs most. By 5 eV that cross-section has risen further, to 42. The sphere's plasmon needs ε₁ near −3.5 and a small ε₂.", "From 0.3 eV, the lowest energy that is looked at, to 0.99 eV the crystal is hyperbolic: ε₁ is negative for one polarisation and positive for another, and in both larger in size than ε₂. The loss matters least at 0.62 eV, where ε is −23 + 5.5i across c and 13 + 0.33i along c. Its upper end is set by the negative ε₁, where ε is −2.4 + 2.5i across c."]}, "run_times": {"this_property": ["r²SCAN single point with independent-particle optics (11 atoms, 512 k-points, 98 empty bands): 60 min on 4 vCPUs (Intel Xeon)."]}}